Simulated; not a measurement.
{"formula": "MnSn2SbSe5", "space_group": "Cmc2_1", "property": "band gap", "method": {"name": "HSE06, without phonons or spin–orbit coupling, but for the values that name the coupling", "program": "dft", "known_error": "In our tests on 44 magnetic insulators of 3d metals, HSE06 missed the measured gap, mostly an edge of absorption, by 0.7 eV on average, and was usually too wide."}, "notes": ["Whether the gap is direct is judged in the zone of the magnetic cell, which is twice as large as the crystal's primitive cell and folds its bands.", "HSE06 can hold up moments and open a false gap in a compound that is really a metal, as many with one d electron or a mixed valence are.", "That is with the moments along c, and is only an estimate, since a magnet's band edges may be other states in the two methods.", "The remaining notes are on the crystal's structure and ground state.", "r²SCAN+rVV10 can choose the wrong magnetic order, or give one to a crystal that really has none."], "caution": "The crystal's structure or ground state is in some doubt; see the notes after the results.", "structure": {"cell": {"a": 4.024, "b": 17.89, "c": 12.804}, "sites": [["Mn", "4a", 0, 0.0339, 0], ["Sn", "4a", 0, 0.3725, 0.1682], ["Sn", "4a", 0, 0.3916, 0.781], ["Sb", "4a", 0, 0.2832, 0.4576], ["Se", "4a", 0, 0.021, 0.676], ["Se", "4a", 0, 0.0979, 0.4347], ["Se", "4a", 0, 0.156, 0.0934], ["Se", "4a", 0, 0.2354, 0.8033], ["Se", "4a", 0, 0.4226, 0.3908]], "relaxed_in": "r²SCAN+rVV10", "starting_structure": "a calculated one from the Alexandria database"}, "values": {"band_gap_eV": 0.28, "gap_type": "indirect", "least_direct_gap_eV": 0.32, "band_gap_with_spin_orbit_eV": 0.25}, "ground_state": {"method": "r²SCAN+rVV10", "program": "dft", "energy_above_hull_meV_per_atom": 66, "band_gap_eV": 0.18, "band_gap_with_spin_orbit_eV": 0.15, "magnetic_order": "antiferromagnetic"}, "notes_on_the_results": {"notes": ["The gap with spin–orbit coupling is HSE06's, less the 0.03 eV that the coupling takes from the gap in r²SCAN+rVV10 on this structure.", "The coupling changes the ground state's gap by at most a third, and on average narrows its direct gaps by under a third of the least one, so the bands are taken not to be inverted by it.", "The remaining notes are on the crystal's structure and ground state.", "The ground state's band edges weren't searched for again with spin–orbit coupling, so its gap with that may be too wide.", "Calculated moments can open a gap as narrow as this crystal's in one that is really a metal, as r²SCAN's do in TaSe₂, though a real gap may also be wider."]}, "run_times": {"this_property": ["HSE06 single point with band energies, 4 runs (36 atoms, 6 k-points, spin-polarised): from 2.5 min (bands at 8 k-points) to 4.5 min (bands at 10 k-points) on 32 vCPUs (AMD EPYC), summing to 14 min.", "PBEsol+U single point, 2 runs (36 atoms, 4 k-points, spin-polarised): 20 to 24 s each on 4 vCPUs (AMD EPYC).", "PBEsol+U search for the lowest filling of the orbitals (36 atoms, 4 k-points, spin-polarised, light settings): 45 s on 4 vCPUs (AMD EPYC).", "Together these used 7.7 vCPU-hours."]}}